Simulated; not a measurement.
{"material": "amorphous SiO₂/largely crystalline HfO₂ with an oxide layer of 50% Ge and 50% Ra", "family": "dipole layers between amorphous silica and largely crystalline hafnia", "design": {"dopant": "Ra", "codopant": "Ge", "share": 50}, "added_cations_1e14_per_cm2": {"Ge": 3.63, "Ra": 3.63}, "method": "Learned potentials made this structure. NEP89 quenched the two films, and PET-MAD relaxed them, and then, with every mass set to 25 u, melted the middle of the stack at 5000 K, held it at 3200 K for 4.5 ps, cooled it to 1400 K in 9 ps and then to 100 K, and relaxed it. r²SCAN at 500 eV (PAW, Γ point, dipole correction) then relaxed it for up to 12 steps, towards 0.12 eV/Å. Atoms tagged 0 stayed where the potentials put them, and those tagged 2 moved as one body. The undoped stacks' and crystalline oxides' values were calculated beforehand in the DFT code, with the same PAW files. A threshold shift is the vacuum step of a blank, which is the same stack with a layer of HfO₂, less this stack's.", "check_against_measurements": "This method missed its check: for six elements, differences between mean shifts were 0.32 V off, where 0.25 was allowed and predicting no change gives 0.44. That supports a large change's direction, and not its size. The other quantities are unchecked. No measured shift was compared for Ge. No measured shift was compared for Ra.", "limits": "There is no silicon channel, gate metal or fixed charge, and the layer was put at the interface by hand. The potentials have no explicit long-range electrostatics. PET-MAD's energies favour large dipoles more than r²SCAN's do, so it probably exaggerates differences between layers. The slab's free faces can set its gap. The melt's height is fixed by an assumed volume for each oxide, which the added thickness mostly repeats.", "note": "This is one small glass. Its step scatters from glass to glass by 0.6 to 1.2 V, depending on the layer, so only the mean of many is a prediction. A state's shares are as the DFT code divides it among the atoms, and another division would give other shares.", "zero_of_the_shifts": "The blank only adds HfO₂ to HfO₂, which should shift nothing, yet its vacuum step lies 0.26 ± 0.05 V from that of the stack with no layer, for an unknown cause. So the zero of these shifts is unsure by about that much, and those from the blank were mostly more negative than the measured ones.", "threshold_shift_of_all_cells_V": {"mean": -0.895, "standard_error": 0.082, "cells": 118, "mean_from_the_stack_with_no_layer": -0.644}, "r2SCAN": {"vacuum_step_hafnia_less_silica_eV": -2.184, "slab_gap_eV": 2.713, "highest_filled_state_shares": {"Si": 0.05, "O": 0.92, "Hf": 0.0, "Ra": 0.03, "Ge": 0.0}, "lowest_empty_state_shares": {"Si": 0.03, "O": 0.58, "Hf": 0.04, "Ra": 0.02, "Ge": 0.34}, "threshold_shift_V": 0.252, "largest_force_left_eV_per_angstrom": 2.244, "dopants": {"Ge": {"effective_coordination_number": 3.92, "oxygen_bond_angstrom": 1.76, "share_of_its_oxygens_on_Si": 0.46, "share_of_its_oxygens_on_Hf": 0.38}, "Ra": {"effective_coordination_number": 6.35, "oxygen_bond_angstrom": 2.83, "share_of_its_oxygens_on_Si": 0.5, "share_of_its_oxygens_on_Hf": 0.54}}, "Si_O_Si_bridges": 43, "oxygens_on_one_Si": 10, "O_O_bonds": 0}, "structure_from_the_learned_potentials": {"cell_angstrom": [10.5, 10.5, 30.0], "elements": "Si O O O O Si Si O O O Si O Si O O Si Si O Si Si O O O O O O O Si O O Si O O O O O O O Si O Si Si O O Si O Si O O O O Si O O O O Si O O O Si O O Si O O Si O O Si Si Si O Hf Hf O O O O O O O O Hf O Hf O O O O O Hf O Hf O Hf O O O O O Hf Hf O O Hf Hf O O O O O Hf Hf O O O O Hf Hf O O O O Hf Hf O O O O Hf Hf O O Hf Hf O Hf Hf O O O Hf O Ra O O Ge O O Ra O O O Ra O Ra Ge O O Ge Ge O O", "tags": "00000101101101110010101010110010110000110110010101101101111000011010010022122212111111222121212112212111221211122211112212211211122222211221221111111111111111111111", "positions_angstrom": [[2.89, 8.423, 5.966], [7.888, 6.806, 6.315], [8.286, 2.009, 7.293], [9.665, 8.575, 5.818], [4.387, 8.602, 5.391], [9.299, 10.288, 12.537], [6.776, 9.222, 8.848], [4.048, 3.128, 10.062], [3.116, 5.482, 15.887], [8.072, 8.752, 7.984], [7.926, 7.524, 13.205], [2.472, 4.64, 11.191], [1.938, 3.24, 7.034], [7.326, 0.0, 9.696], [7.289, 4.062, 12.758], [8.695, 5.952, 10.064], [1.843, 8.073, 8.508], [3.144, 2.26, 6.554], [5.989, 3.938, 13.722], [1.388, 6.0, 6.508], [8.903, 2.09, 10.645], [4.971, 0.527, 5.801], [0.78, 3.965, 16.268], [1.742, 9.541, 5.609], [7.067, 5.81, 10.262], [8.966, 5.626, 8.503], [6.6, 7.428, 12.305], [8.801, 4.618, 12.67], [0.643, 9.047, 7.966], [0.4, 2.81, 6.729], [10.405, 1.484, 10.381], [2.182, 4.626, 6.271], [7.267, 7.852, 14.692], [9.295, 4.797, 11.118], [7.006, 9.18, 5.556], [5.868, 2.868, 6.246], [1.496, 6.551, 8.04], [10.315, 5.756, 6.211], [3.017, 6.694, 14.755], [6.072, 8.199, 9.88], [8.16, 8.385, 6.39], [7.563, 1.162, 10.804], [7.837, 0.463, 12.266], [10.125, 0.452, 6.339], [8.85, 5.644, 6.879], [1.282, 2.314, 10.754], [0.329, 9.528, 6.429], [2.102, 8.216, 10.041], [4.987, 1.571, 8.305], [9.791, 3.704, 13.538], [3.082, 6.122, 13.206], [9.874, 1.693, 7.31], [9.265, 7.333, 10.539], [6.243, 2.07, 10.718], [2.157, 7.042, 5.531], [4.624, 6.232, 11.074], [6.078, 6.919, 10.846], [4.688, 4.099, 12.725], [8.953, 8.726, 12.852], [5.635, 9.435, 7.721], [4.702, 1.822, 6.712], [6.578, 3.609, 8.607], [3.113, 8.473, 7.584], [3.779, 5.232, 12.034], [10.078, 0.188, 13.855], [1.97, 3.516, 8.618], [2.428, 3.36, 10.15], [10.328, 1.296, 8.795], [8.047, 4.34, 6.415], [5.468, 2.654, 9.421], [7.188, 3.207, 7.137], [5.518, 9.542, 6.108], [3.523, 2.255, 22.781], [0.022, 0.785, 24.174], [2.08, 7.686, 19.349], [7.018, 2.255, 22.786], [5.268, 4.742, 24.551], [5.274, 7.184, 24.602], [5.32, 8.985, 20.984], [5.274, 9.992, 24.547], [0.277, 1.038, 18.731], [8.87, 8.765, 20.919], [0.999, 6.433, 17.768], [3.913, 0.244, 20.52], [7.879, 1.937, 17.926], [10.451, 4.825, 20.524], [0.02, 4.783, 22.594], [0.017, 7.506, 22.789], [0.028, 10.034, 22.59], [0.566, 8.872, 18.652], [1.775, 9.989, 24.545], [5.031, 7.993, 18.589], [3.52, 4.784, 22.596], [3.392, 4.829, 20.413], [0.02, 2.258, 22.788], [7.082, 5.348, 20.558], [1.546, 8.701, 21.004], [3.521, 7.504, 22.791], [8.768, 4.742, 24.55], [1.614, 10.461, 15.85], [7.025, 7.502, 22.783], [1.728, 2.21, 19.287], [1.195, 8.669, 16.569], [8.973, 6.042, 20.266], [1.775, 1.931, 24.598], [3.523, 0.785, 24.172], [7.502, 2.215, 19.874], [8.767, 7.187, 24.609], [6.606, 9.34, 18.466], [2.782, 4.17, 18.404], [8.715, 3.49, 21.015], [3.527, 10.029, 22.591], [7.021, 6.036, 24.178], [8.769, 3.372, 23.076], [0.062, 3.738, 18.849], [7.111, 4.106, 19.08], [9.761, 8.681, 16.272], [1.844, 0.777, 20.732], [7.02, 0.787, 24.177], [8.77, 8.622, 23.074], [5.959, 1.004, 20.33], [1.768, 4.739, 24.55], [8.775, 9.995, 24.542], [1.588, 5.997, 20.462], [9.456, 3.125, 17.233], [1.77, 8.62, 23.074], [8.666, 0.662, 20.308], [3.539, 9.3, 19.306], [5.218, 4.074, 20.9], [5.268, 1.936, 24.604], [5.27, 3.375, 23.076], [5.274, 8.62, 23.075], [1.764, 7.181, 24.604], [7.021, 10.032, 22.593], [0.016, 6.035, 24.179], [7.151, 9.674, 20.407], [1.796, 3.498, 20.93], [1.772, 3.373, 23.074], [3.518, 6.034, 24.181], [4.342, 7.665, 14.783], [8.769, 1.935, 24.603], [7.022, 4.78, 22.595], [0.109, 10.124, 20.277], [6.457, 6.922, 19.632], [7.844, 10.413, 16.125], [9.774, 1.663, 15.909], [8.36, 4.518, 16.608], [5.845, 6.956, 15.25], [3.903, 6.539, 19.569], [1.662, 7.527, 14.895], [0.867, 7.428, 11.904], [5.915, 6.967, 16.973], [5.946, 5.307, 14.697], [5.959, 2.723, 14.726], [8.706, 6.844, 17.707], [1.545, 2.283, 14.17], [5.558, 3.744, 17.05], [1.013, 4.025, 14.15], [3.052, 7.963, 17.44], [8.786, 6.164, 13.292], [1.867, 5.06, 17.13], [0.627, 1.074, 14.975], [10.316, 0.081, 11.27], [3.623, 1.683, 19.108]]}, "structure_after_r2SCAN": {"cell_angstrom": [10.5, 10.5, 30.0], "elements": "Si O O O O Si Si O O O Si O Si O O Si Si O Si Si O O O O O O O Si O O Si O O O O O O O Si O Si Si O O Si O Si O O O O Si O O O O Si O O O Si O O Si O O Si O O Si Si Si O Hf Hf O O O O O O O O Hf O Hf O O O O O Hf O Hf O Hf O O O O O Hf Hf O O Hf Hf O O O O O Hf Hf O O O O Hf Hf O O O O Hf Hf O O O O Hf Hf O O Hf Hf O Hf Hf O O O Hf O Ra O O Ge O O Ra O O O Ra O Ra Ge O O Ge Ge O O", "tags": "00000101101101110010101010110010110000110110010101101101111000011010010022122212111111222121212112212111221211122211112212211211122222211221221111111111111111111111", "positions_angstrom": [[2.89, 8.423, 5.966], [7.888, 6.806, 6.315], [8.286, 2.009, 7.293], [9.665, 8.575, 5.818], [4.387, 8.602, 5.391], [9.327, 10.406, 12.509], [6.776, 9.222, 8.848], [4.069, 3.131, 10.067], [3.306, 5.885, 15.884], [8.072, 8.752, 7.984], [7.93, 7.75, 13.181], [2.509, 4.639, 11.195], [1.938, 3.24, 7.034], [7.345, 0.025, 9.66], [7.446, 4.092, 12.946], [8.568, 6.054, 10.016], [1.843, 8.073, 8.508], [3.144, 2.26, 6.554], [6.062, 4.092, 13.829], [1.388, 6.0, 6.508], [8.936, 2.117, 10.668], [4.971, 0.527, 5.801], [1.006, 4.593, 16.21], [1.742, 9.541, 5.609], [6.948, 5.844, 10.276], [8.966, 5.626, 8.503], [6.618, 7.573, 12.284], [8.805, 4.885, 12.662], [0.643, 9.047, 7.966], [0.4, 2.81, 6.729], [10.436, 1.511, 10.367], [2.182, 4.626, 6.271], [7.248, 8.123, 14.646], [9.236, 4.965, 11.113], [7.006, 9.18, 5.556], [5.868, 2.868, 6.246], [1.496, 6.551, 8.04], [10.315, 5.756, 6.211], [3.022, 6.883, 14.609], [6.006, 8.254, 9.885], [8.16, 8.385, 6.39], [7.583, 1.183, 10.759], [7.829, 0.474, 12.226], [10.125, 0.452, 6.339], [8.85, 5.644, 6.879], [1.309, 2.326, 10.755], [0.329, 9.528, 6.429], [2.109, 8.209, 10.036], [4.987, 1.571, 8.305], [10.114, 4.214, 13.385], [2.865, 5.97, 13.29], [9.874, 1.693, 7.31], [9.031, 7.474, 10.494], [6.263, 2.09, 10.715], [2.157, 7.042, 5.531], [4.565, 6.359, 11.251], [6.012, 7.004, 10.879], [4.787, 4.225, 12.792], [9.078, 8.863, 12.908], [5.635, 9.435, 7.721], [4.702, 1.822, 6.712], [6.578, 3.609, 8.607], [3.113, 8.473, 7.584], [3.745, 5.253, 12.104], [9.927, 0.635, 13.805], [1.97, 3.516, 8.618], [2.456, 3.367, 10.144], [10.328, 1.296, 8.795], [8.047, 4.34, 6.415], [5.478, 2.655, 9.412], [7.188, 3.207, 7.137], [5.518, 9.542, 6.108], [3.657, 3.01, 22.66], [0.156, 1.539, 24.053], [2.217, 8.397, 19.275], [7.152, 3.009, 22.664], [5.401, 5.497, 24.429], [5.407, 7.938, 24.48], [5.442, 9.673, 20.869], [5.408, 10.746, 24.426], [0.333, 1.796, 18.551], [9.009, 9.488, 20.772], [0.976, 7.012, 17.64], [4.007, 0.859, 20.375], [7.893, 2.419, 17.917], [10.574, 5.54, 20.39], [0.153, 5.537, 22.472], [0.151, 8.261, 22.667], [0.161, 10.788, 22.468], [0.703, 9.539, 18.506], [1.909, 10.743, 24.423], [5.104, 8.578, 18.414], [3.654, 5.538, 22.474], [3.536, 5.557, 20.373], [0.154, 3.012, 22.666], [7.24, 6.009, 20.391], [1.699, 9.468, 20.887], [3.654, 8.258, 22.67], [8.902, 5.497, 24.428], [1.934, 10.648, 15.58], [7.159, 8.256, 22.661], [1.849, 2.898, 19.218], [1.239, 8.954, 16.462], [9.109, 6.724, 20.048], [1.908, 2.685, 24.476], [3.657, 1.539, 24.051], [7.55, 2.876, 19.9], [8.9, 7.941, 24.487], [6.663, 9.954, 18.286], [2.93, 4.862, 18.393], [8.853, 4.208, 20.892], [3.66, 10.783, 22.469], [7.155, 6.791, 24.056], [8.903, 4.127, 22.955], [0.254, 4.437, 18.703], [7.326, 4.728, 18.905], [9.877, 9.304, 16.069], [1.92, 1.473, 20.591], [7.153, 1.541, 24.055], [8.904, 9.377, 22.952], [6.009, 1.647, 20.2], [1.902, 5.493, 24.428], [8.908, 10.75, 24.42], [1.701, 6.7, 20.329], [9.538, 3.464, 17.397], [1.904, 9.374, 22.952], [8.756, 1.361, 20.214], [3.682, 9.973, 19.103], [5.38, 4.712, 20.745], [5.402, 2.69, 24.482], [5.403, 4.129, 22.954], [5.407, 9.375, 22.953], [1.898, 7.936, 24.482], [7.155, 10.787, 22.471], [0.15, 6.789, 24.058], [7.234, 10.314, 20.232], [1.928, 4.214, 20.829], [1.905, 4.127, 22.952], [3.651, 6.789, 24.059], [4.359, 7.779, 14.371], [8.902, 2.69, 24.482], [7.156, 5.534, 22.473], [0.184, 10.788, 20.131], [6.593, 7.556, 19.459], [7.693, 11.032, 15.88], [10.229, 2.434, 15.662], [8.755, 4.808, 16.376], [5.802, 7.189, 15.128], [4.047, 7.28, 19.636], [1.677, 7.72, 14.806], [0.775, 7.334, 11.802], [5.828, 7.402, 16.833], [6.034, 5.494, 14.741], [6.001, 2.87, 14.835], [8.637, 7.282, 17.391], [1.693, 2.509, 14.146], [5.425, 3.992, 17.172], [0.603, 3.708, 14.718], [3.15, 8.354, 17.364], [8.754, 6.371, 13.334], [2.066, 5.756, 17.143], [0.759, 1.117, 14.863], [10.379, 0.125, 11.288], [3.71, 2.336, 18.93]]}, "run_times": ["melt and quench of 2 cells with the learned potential PET-MAD, 64 runs (164 atoms): 2,034 to 4,594 s each on 4 vCPUs (AMD EPYC, Intel Xeon).", "r²SCAN relaxation, 128 runs (164 atoms): 271 to 3,019 s each on 16 vCPUs (AMD EPYC, Intel Xeon).", "HSE06 single point, 4 runs (164 atoms): 438 to 837 s each on 16 vCPUs (AMD EPYC, Intel Xeon)."]}